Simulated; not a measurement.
{"formula": "K2NaAg3(CN)6", "space_group": "P-31m", "property": "elastic stiffness", "method": {"name": "r²SCAN, from the stresses under strains of about 1% with the atoms relaxed, at 0 K", "program": "dft", "known_error": "In our tests of r²SCAN on semiconductors and insulators without moments, the bulk modulus was typically 6% from the measured one (167 crystals), and the shear modulus 4%, mostly too high (57)."}, "notes": ["The constants are the independent ones, in Voigt's notation, with x along a and y in the plane of a and b.", "The first three moduli are a polycrystal's, as Hill's means of Reuss's and Voigt's bounds, and they give the sound speeds and the Debye temperature. The hydrostatic bulk modulus is a single crystal's, in the limit of zero pressure. The minimum conductivity is Cahill's estimate of what vibrations alone would carry in the same solid fully disordered, at high temperature, and isn't the crystal's.", "An elastically stable crystal can still have unstable vibrations.", "The remaining notes are on the crystal's structure and ground state.", "The gap in r²SCAN is typically 20 to 30% too narrow, by our tests."], "caution": "Some of these results are doubtful; see the notes after them.", "values": {"bulk_modulus_GPa": 19.4, "shear_modulus_GPa": 6.8, "young_modulus_GPa": 18.3, "poisson_ratio": 0.34, "elastically_stable": true, "elastic_constants_GPa": {"C11": 20.8, "C12": 9.3, "C13": 20.9, "C33": 76.3, "C44": 6.5, "C15": 2.7}, "density_g_per_cm3": 2.71, "hydrostatic_bulk_modulus_GPa": 14.3, "bulk_modulus_bounds_GPa": [14.3, 24.5], "shear_modulus_bounds_GPa": [5.5, 8.2], "universal_anisotropy_index": 3.2, "bulk_over_shear_modulus": 2.84, "young_moduli_along_x_y_z_GPa": [12.4, 12.4, 47.3], "linear_compressibilities_along_x_y_z_per_TPa": [38.9, 38.9, -8.22], "longitudinal_sound_speed_km_per_s": 3.24, "transverse_sound_speed_km_per_s": 1.59, "mean_sound_speed_km_per_s": 1.78, "debye_temperature_K": 196, "minimum_lattice_thermal_conductivity_W_per_m_K": 0.49}, "structure": {"cell": {"a": 6.883, "c": 8.684}, "sites": [["K", "2c", "1/3", "2/3", 0], ["Na", "1a", 0, 0, 0], ["Ag", "3g", 0.5, 0, 0.5], ["C", "6k", 0.3642, 0, 0.2908], ["N", "6k", 0.2942, 0, 0.169]], "relaxed_in": "r²SCAN", "starting_structure": "a measured one from the Crystallography Open Database"}, "ground_state": {"method": "r²SCAN", "program": "dft", "energy_above_hull_meV_per_atom": 208, "magnetic_order": "none"}, "notes_on_the_results": {"notes": ["The crystal is so anisotropic that its polycrystal's moduli are only a rough guide."]}, "run_times": {"this_property": ["r²SCAN relaxation in a fixed cell for the elastic constants, 5 runs (18 atoms, 81 k-points): from 10 s (3 steps) to 21 s (4 steps) on 16 vCPUs (AMD EPYC), summing to 88 s."]}}